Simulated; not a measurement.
{"formula": "RuCuZnGa", "space_group": "Pmmm", "property": "optical response and colour of a metal", "method": {"name": "r²SCAN", "program": "dft", "known_error": "In our tests on 21 metals, its reflectance near 633 nm missed the measured one by 4 percentage points in the median, but by 19 to 28 in copper, TiN and AuAl₂, and in an earlier test by 38 in VN."}, "notes": ["The spectrum is that of independent particles, without local fields or spin–orbit coupling. The free electrons' damping isn't calculated, but taken as 0.1 eV. The transitions between bands are smeared by 0.1 eV, and their lifetimes, which would smooth peaks and dips, are left out.", "A reflectance is a flat surface's at normal incidence, and the colour is that of its mirror reflection in daylight. They and ε are means over polarisations. The film is free-standing and has that mean ε, and the sunlight is AM1.5G. The sphere is far smaller than the wavelength, and a value for a range is a mean over photon energy. The dip is the lowest clear local minimum from 390 to 750 nm, and its place is only rough.", "r²SCAN puts the filled d bands of Cu too high, so any transitions from them begin too low, in a true metal by some tenths of an eV.", "The lowest plasmon is taken as the first energy at which ε₁ rises through zero with an ε₂ under 2, or under 5 if that zero is sharp. The strongest peak of energy loss can lie far higher. Over 8 eV ε₁ often grazes zero, so the plasmon can be many eV wide, and another zero could have counted. Its energy hasn't been tested against measurement."], "values": {"unscreened_plasma_energy_of_free_electrons_eV": 5.53, "least_unscreened_plasma_energy_over_polarisations_eV": 4.79, "polarisation_of_plasmon_and_onset": "along b", "lowest_plasmon_eV": 17.08, "interband_onset_eV": null, "reflectance_percent": {"450 nm": 37, "550 nm": 41, "633 nm": 48, "650 nm": 49}, "permittivity_at_633_nm": {"ε1": -0.16, "ε2": 9.6}, "dip_in_reflectance": {"wavelength_nm": 450, "reflectance_percent": 37}, "interband_ε2": {"0.5 eV": 23, "0.75 eV": 22, "1 eV": 23, "1.25 eV": 17, "1.5 eV": 13, "2 eV": 9.0, "3 eV": 13, "5 eV": 9.1}, "plasmonic_quality_−ε1/ε2_at_633_nm": 0.02, "colour_CIELAB": {"L*": 71, "a*": 5, "b*": 5, "C*": 7}, "sunlight_absorbed_by_an_opaque_piece_percent": 45, "daylight_through_a_10_nm_film_percent": 42, "width_of_hyperbolic_range_eV": 0.0, "absorption_of_a_small_sphere_in_water_um2_per_um3": {"400 to 700 nm": 18, "700 to 1350 nm": 7.3}, "mean_interband_ε2_from_800_to_2500_nm": 20}, "structure": {"cell": {"a": 3.142, "b": 4.023, "c": 4.141}, "sites": [["Ru", "1a", 0, 0, 0], ["Cu", "1g", 0, 0.5, 0.5], ["Zn", "1d", 0.5, 0, 0.5], ["Ga", "1f", 0.5, 0.5, 0]], "relaxed_in": "r²SCAN", "starting_structure": "a calculated one from the Alexandria database"}, "ground_state": {"method": "r²SCAN", "program": "dft", "energy_above_hull_meV_per_atom": 19, "magnetic_order": "none"}, "notes_on_the_results": {"notes": ["The free electrons' plasma energy is 5.53 eV (4.8 along a, 6.2 along b and 5.6 along c). The plasmon is given for light polarised along b, where the crystal conducts best. That polarisation's ε₁ first rises through zero at 2.58 eV, but with an ε₂ of 8.8 that is too damped to count as a plasmon. The lowest zero that is sharp, or has little loss, is the plasmon at 17.08 eV.", "Up to 8 eV, the mean ε₂ of the transitions between bands has local peaks of 14 at 3.2 eV and 12 at 5.5 eV. For light polarised along b, the ε₂ of the transitions between bands is already over 1 at 0.3 eV, the lowest energy that is looked at, so no onset is given. A clear window, in which it stays under 1 just above the plasmon, is looked for only where the plasmon lies under 5 eV.", "At 633 nm, by axis, ε is 9.3 + 8.9i along a, −5.2 + 11i along b and −4.5 + 9.2i along c. Depending on the polarisation, it reflects 35% along a, 56% along b and 54% along c, a contrast of 21 points.", "Between 0.5 and 5 eV, a small sphere of it in water absorbs with its most prominent peak at 2.16 eV, where its cross-section for each volume is 20 μm² per μm³ and ε is −1.3 + 6.8i for the polarisation that absorbs most. By 5 eV that cross-section has risen further, to 38. The sphere's plasmon needs ε₁ near −3.5 and a small ε₂.", "From 1.16 eV to 2.58 eV, ε₁ is negative for one polarisation and positive for another, and that is the widest of several such stretches. But to count as hyperbolic it has to be larger in size than ε₂ in both, and no such range is 0.05 eV wide. Within that stretch it comes nearest at 1.80 eV, where ε is 6.6 + 9.8i along a, −7.8 + 12i along b and −5.6 + 12i along c."]}, "run_times": {"this_property": ["r²SCAN single point with independent-particle optics (4 atoms, 1,120 k-points, 560-point k-mesh for the optics, 55 bands, k·p interpolation between the k-points): 35 s on 4 vCPUs (AMD EPYC)."]}}